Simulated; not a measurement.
{"fragment": "O", "formula": "O", "covered_by": "F*, 12 in the cell, or 9.6 a nm²", "face": "tetragonal WSi₂(112)", "about": "Part of a network of reactions for the thermal atomic layer deposition of WSi2 on itself. The slab was cut from the crystal at rev-vdW-DF2's lattice (a = 3.226, c = 7.858 Å), and is 8.4 Å thick, with its lowest 57% of atoms held and Si outermost. In rev-vdW-DF2 it had the lowest surface energy of 19 endings of 9 low-index faces that aren't polar, each in its smallest cell, at chemical potentials midway between those of the film's equilibria with its two neighbouring solids. In rev-vdW-DF2's tests of this slab with Cl, CO and an adatom, a finer k-mesh than the energies' moved an energy of adsorption by up to 0.005 eV (0.3%), a wider cell (where the site was the same) by 0.04 eV (2.4%), and more held layers by 0.09 eV (5.5%), where the percentages are of those energies' mean size. Its outer atoms shift off their symmetric places, in patterns that lie within 0.02 eV a cell of one another. The film is taken to be this form of the crystal, though it may grow in another, or be amorphous.", "method": "Plane-wave PAW DFT in our DFT code. rev-vdW-DF2 made the structures and vibrations, from starts that learned potentials proposed, and r²SCAN+rVV10, optB88-vdW and RPBE are single points on those structures. optB88-vdW is close kin to rev-vdW-DF2, so their agreement shows little. RPBE has no dispersion, so it binds large fragments too weakly, to the slab and to each other. A star marks what is adsorbed. Energies are electronic, with no zero-point energy unless they say so. PET-MAD ran with D3 dispersion. The slab is W24Si60, with its lowest 48 atoms held, in a cell of 1.24 nm² by 25 Å, with a dipole correction. Its k-mesh is 2×2 shifted for structures and 3×3 for energies, which are extrapolated from a Gaussian smearing of 0.2 eV. Each energy had a search for lower electronic states. rev-vdW-DF2's also tested for a magnet, and the other methods have spin only where it found one. In a bond or a structure the slab's atoms are marked (s) and the layer's (l), and z is from the slab's highest atom under the layer alone. Atoms count as bonded within 1.22 times the sum of their covalent radii plus 0.1 Å, and hollows of different stacking aren't told apart. Wavenumbers are with the slab held still, so by the reduced mass the stretch of a bond to one of its atoms is too low, by up to about half where that atom is much the lighter. The layer is held still too, so the stretch of a heavy atom's bond to one of its light atoms can be several times too low. The layer's copies are spectators, and whatever the equation names is added to them. Every structure has that same count, which stay whole on the slab but are arranged anew, and its energy is taken against the layer alone, as its own search arranged it, which needn't be the lowest way. What is added can squeeze the spectators into the rest of a small cell, which can cost more than on a wide face at this coverage. Only a metal atom that is added, bare or in a complex, may bond to spectators, and not if one of its ligands is their like. Any other bond to one counts as another species, and so as another step. Whether such a layer would form, or last at a process's temperature, isn't tested here.", "the_layer_alone_in_rev-vdW-DF2": {"copies_by_their_bonds": {"F to 1 Si": 9, "F to 1 Si and 1 W": 3}, "it_rebuilds_the_face": "It moves atoms of the slab by up to about 1.4 Å."}, "known_errors": ["Against 9 binding energies of H, O and small molecules on Ru, Rh and Ir, derived from measurements, the mean absolute error was 0.33 eV (29% of the mean size) in rev-vdW-DF2, 0.49 (43%) in r²SCAN+rVV10, 0.33 (29%) in optB88-vdW and 0.29 (25%) in RPBE. In rev-vdW-DF2, all of them were too strong. RPBE's error is mostly that of NH₃ and two alkanes, which it binds too weakly or not at all. In rev-vdW-DF2, 7 differences between them of over 0.2 eV (0.61 on average) were 25% off, and 100% had the right sign. So rev-vdW-DF2 missed our pass mark (0.2 eV and 25%, with differences under 50% off and 85% right in sign). Trends between faces are barely tested. No measured case had a halogen, a precursor or a large ligand, or was on Mo or a compound.", "That check is of clean faces. Among spectators only two values were checked, water's binding among O on Ru and CO's barrier to burning among O on Rh (with 0.44 of a layer, against the measured 0.5), and the mean absolute error was 0.18 eV (20% of the mean size) in rev-vdW-DF2, 0.33 (37%) in r²SCAN+rVV10, 0.18 (21%) in optB88-vdW and 0.27 (30%) in RPBE. These are too few for a pass.", "A lower arrangement may exist. A fragment that is no step's reactant has seldom had such a start.", "Of 161 random states and tops on covered faces, a search twice as long from another seed found one lower by over 0.1 eV for 29 (18%), by 1.12 eV at most, and only a higher one for 25. It found one for 1 of the 2 that had none.", "In 14 random cases with no spin in the narrower cells, VASP's r²SCAN+rVV10 gave the saddles' heights over their two ends within 0.008 eV of this program's on average (1.0% of their mean size), and 0.04 eV at worst."], "search": "The learned potential PET-MAD relaxed 124 starts, and then 64 changes to the lowest. Some were set aside, as one of the slab's atoms left its site (6 starts). Another learned potential relaxed the lowest again. DFT relaxed 5 of the proposed structures.", "reaction": "H2O(g) → O* + H2(g)", "its_energy_eV": {"covered": {"rev-vdW-DF2": -1.35, "r²SCAN+rVV10": -1.55, "optB88-vdW": -1.48, "RPBE": -0.85, "range": "0.70 eV, 54% of their mean size (0.20 eV without RPBE)", "signs": "agree"}, "clean": {"rev-vdW-DF2": -0.95, "r²SCAN+rVV10": -1.07, "optB88-vdW": -1.07, "RPBE": -0.55}}, "rise_from_the_clean_face_eV": {"rev-vdW-DF2": -0.4, "r²SCAN+rVV10": -0.48, "optB88-vdW": -0.41, "RPBE": -0.3, "range": "0.18 eV, 45% of their mean size (0.08 eV without RPBE)", "signs": "agree"}, "in_rev-vdW-DF2": {"bonded": "O to 2 Si", "bonded_on_the_clean_face": "O to 2 Si", "bonds_to_the_slab_Å": {"O1–Si(s)": [1.68, 1.69]}, "bader_charge_e": -1.61, "work_function_eV": {"the_layer_alone": 6.41, "with_it": 6.48}, "wavenumbers_cm-1": "258 629 666", "to_the_nearest_spectators_Å": ["O1–F(l) 2.51", "O1–F(l) 2.64", "O1–F(l) 2.66"], "structure_Å": "O1 0.00 0.00 -0.42; Si(s) -0.60 -1.13 -1.53; Si(s) -1.40 0.92 -0.31; F(l) -0.61 2.43 -0.32; F(l) -1.89 0.85 1.20; F(l) 0.55 -2.01 1.23"}, "doubts": ["Some of these results are doubtful; see the notes after them."], "notes_on_the_results": {"doubts": ["O*, with the layer, moves an atom of the slab by about 1.45 Å, so it doesn't simply lie on the face as that was cut.", "O* on the clean face moves distant atoms of the slab by up to 0.49 Å, so its energy may include a change of the face itself."]}, "run_times": ["a search for a fragment's layers with the learned potential PET-MAD (113 atoms): 4,293 s on 16 vCPUs (AMD EPYC).", "anneals by molecular dynamics, and relaxations with a learned potential, and not DFT (96 atoms): 97 s on one shared H100.", "relaxations with a learned potential, and not DFT, 2 runs (96 to 97 atoms): 2 to 3 s each on one shared H100.", "rev-vdW-DF2 relaxation of a slab in our DFT code, 10 runs (96 to 97 atoms): 52 to 124 s each on 16 vCPUs (AMD EPYC, Intel Xeon).", "rev-vdW-DF2 single point on a slab in our DFT code, with a search for lower electronic states, 3 runs (96 to 97 atoms): 30 to 477 s each on 16 vCPUs (AMD EPYC, Intel Xeon).", "a search for a fragment's poses with the learned potential PET-MAD (85 atoms): 50 s on 16 vCPUs (AMD EPYC).", "a search for a fragment's poses among spectators with the learned potential PET-MAD (97 atoms): 1,075 s on 16 vCPUs (Intel Xeon).", "r²SCAN+rVV10 single point on a slab in our DFT code, with a search for lower electronic states, 2 runs (96 to 97 atoms): 146 to 169 s each on 16 vCPUs (AMD EPYC).", "optB88-vdW single point on a slab in our DFT code, with a search for lower electronic states, 2 runs (96 to 97 atoms): 47 to 89 s each on 16 vCPUs (AMD EPYC, Intel Xeon).", "RPBE single point on a slab in our DFT code, with a search for lower electronic states, 2 runs (96 to 97 atoms): 37 to 56 s each on 16 vCPUs (AMD EPYC).", "rev-vdW-DF2 force constants of an adsorbate by finite differences in our DFT code (97 atoms): 100 s on 16 vCPUs (AMD EPYC)."]}